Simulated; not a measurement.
{"formula": "LiMn3(HSeO3)6(SeO3)2", "space_group": "R-3", "property": "lattice thermal conductivity", "of": {"temperature_K": 300}, "method": {"name": "the phonons' Boltzmann equation with three-phonon, four-phonon and isotope scattering but none by spins, and wave-like tunnelling between branches, on forces from r²SCAN+U", "program": "The DFT code, and phono3py 4.13, with our own scripts for the force constants, the four-phonon rates and the isotopes' scattering", "known_error": "In our test of r²SCAN near 300 K on 44 crystals that are bonded in three dimensions, it lay typically 13% above single crystals' measured values and 50% above polycrystals', and one in ten was off by a factor of 2. None of those was a metal or a magnet, or held hydrogen. Our first tests had four-phonon rates from the quartic constants alone. With this record's method, on r²SCAN's or r²SCAN+rVV10's forces from the DFT code, 68 crystals' conductivities near 300 K lay a median of 12% above their measured values, and missed them by a factor of 1.3 on average. Most of those have no molecular ion."}, "notes": ["The conductivity is a mean over directions, for the perfect lattice as it is at 0 K, whether or not that survives to this temperature.", "The force constants were fitted to the forces in 48 randomly displaced supercells, with Born charges found by perturbation theory with PBEsol+U, on the crystal as relaxed in that, with a U of 3.9 eV on Mn.", "The forces are those of the ferromagnetic state that was calculated, at 0 K. Heat that the spins carry is left out, and so is their scattering of phonons. That scattering would lower the lattice's part, above all where the spins are disordered. In our test at 300 K, MnF₂, MnO and MnTe, and NiO and Fe₂O₃ with a U, came out at 0.7 to 1.4 times their measured conductivities, but Cr₂O₃ at 3.4 times.", "The strongest bonds set the cubic forces' share, which says little of a loosely held atom.", "The carriers' medians are weighted by the heat that each mode carries, and that of the free path needn't be the product of the other two. These medians follow whichever modes still carry the heat, so more scattering can raise them.", "Branches are counted from the lowest at each wavevector.", "The phonons' mesh has 225 wavevectors, and a listed mode's share of the heat is that of all its equivalent wavevectors together. The modes nearest Γ also stand for the longer waves that the mesh misses, so their shares, and those of the lowest frequencies, depend on the mesh.", "Tunnelling between branches is in the conductivity, and is left out of the shares of the heat and of the medians.", "Hydrogen's zero-point motion is large, and its effect on the force constants is left out. In our test, r²SCAN gave LiH 1.5 times its measured conductivity, and NaH 3 times a pressed pellet's.", "An element's sites are numbered in the order in which the structure lists them.", "The heat capacity and the diffusivity too are the vibrations' alone.", "Wavevectors q are in the reciprocal axes of the conventional cell.", "The remaining notes are on the crystal's structure and ground state.", "In our tests on oxides, the gap in r²SCAN with a U missed measured ones by 0.5 eV on average, and was about as often too wide as too narrow.", "r²SCAN+U can choose the wrong magnetic order, or give one to a crystal that really has none."], "structure": {"cell": {"a": 11.136, "c": 14.955}, "sites": [["Li", "3a", 0, 0, 0], ["Mn", "9e", 0.5, 0, 0], ["H", "18f", 0.0869, 0.2571, 0.9086], ["Se", "6c", 0, 0, 0.3294], ["Se", "18f", 0.0368, 0.2844, 0.1182], ["O", "18f", -0.0009, 0.2758, 0.2269], ["O", "18f", 0.0117, 0.745, 0.2546], ["O", "18f", 0.0537, 0.1528, 0.3849], ["O", "18f", 0.072, 0.8902, 0.9182]], "relaxed_in": "r²SCAN+U (U = 1.7 eV on Mn)", "starting_structure": "a measured one from the Crystallography Open Database"}, "values": {"conductivity_W_per_m_K": 1.4, "conductivity_by_axis_W_per_m_K": {"a": 1.5, "b": 1.5, "c": 1.3}, "isotopically_pure_conductivity_W_per_m_K": 1.4, "conductivity_in_100_nm_grains_W_per_m_K": 1.2, "conductivity_by_axis_within_one_100_nm_grain_W_per_m_K": {"a": 1.3, "b": 1.3, "c": 1.1}, "frequency_below_which_heat_is_carried_in_100_nm_grains_cm-1": {"50%": 44, "90%": 236}, "percent_of_heat_by_the_lowest_three_branches_in_100_nm_grains": 56, "lattice_thermal_diffusivity_mm2_per_s": 0.66, "isochoric_heat_capacity_MJ_per_m3_K": 2.17, "heat_carriers": {"median_free_path_nm": 17, "median_speed_km_per_s": 2.1, "median_lifetime_ps": 7.2, "percent_of_heat_capacity_that_carries_half_the_heat": 0.63}, "frequency_below_which_heat_is_carried_cm-1": {"50%": 37, "90%": 174}, "percent_of_heat_by_frequency_cm-1": {"0 to 50": 63, "50 to 100": 21, "100 to 150": 5, "150 to 200": 2, "200 to 250": 2, "250 to 300": 2, "300 to 350": 1, "over 350": 5}, "percent_of_heat_by_branch": {"1": 22, "2": 29, "3": 13, "4": 2, "5": 2, "6": 2, "7 to 126": 31}, "modes_that_carry_the_most_heat": [{"branch": 2, "at": "q = (1/5, 0, 0)", "equivalent_wavevectors": 6, "frequency_cm-1": 19, "speed_km_per_s": 2.7, "lifetime_ps": 30, "percent_of_heat": 7.5}, {"branch": 1, "at": "q = (1/5, 0, 0)", "equivalent_wavevectors": 6, "frequency_cm-1": 14, "speed_km_per_s": 2.1, "lifetime_ps": 33, "percent_of_heat": 5.2}, {"branch": 3, "at": "q = (1/5, 0, 0)", "equivalent_wavevectors": 6, "frequency_cm-1": 31, "speed_km_per_s": 3.9, "lifetime_ps": 9.1, "percent_of_heat": 4.9}, {"branch": 2, "at": "q = (1/5, 0, 1/3)", "equivalent_wavevectors": 6, "frequency_cm-1": 27, "speed_km_per_s": 2.6, "lifetime_ps": 17, "percent_of_heat": 3.9}, {"branch": 1, "at": "q = (0, 1/5, 1/3)", "equivalent_wavevectors": 6, "frequency_cm-1": 22, "speed_km_per_s": 2.2, "lifetime_ps": 17, "percent_of_heat": 2.6}, {"branch": 2, "at": "q = (1/5, 1/5, 0)", "equivalent_wavevectors": 6, "frequency_cm-1": 34, "speed_km_per_s": 2.7, "lifetime_ps": 12, "percent_of_heat": 2.5}, {"branch": 2, "at": "q = (0, 1/5, 1/3)", "equivalent_wavevectors": 6, "frequency_cm-1": 27, "speed_km_per_s": 2.6, "lifetime_ps": 12, "percent_of_heat": 2.5}, {"branch": 1, "at": "q = (1/5, 0, 1/3)", "equivalent_wavevectors": 6, "frequency_cm-1": 27, "speed_km_per_s": 2.4, "lifetime_ps": 12, "percent_of_heat": 2.3}], "heat_capacity_weighted_anharmonic_linewidth_percent_of_frequency": 3.5, "cubic_forces_at_classical_thermal_displacements_percent_of_harmonic": 17, "four_phonon_percent_of_heat_carrying_phonons_scattering": 7, "tunnelling_percent_of_conductivity": 31}, "ground_state": {"method": "r²SCAN+U", "program": "dft", "energy_above_hull_meV_per_atom": 0, "magnetic_order": "ferromagnetic"}, "notes_on_the_results": {"notes": ["The isotopes' scattering is by Tamura's formula, with each atom's density of modes from our own sum over 7,936 wavevectors, in place of phono3py's widths.", "The four-phonon rates are our own sum of the golden rule. Beside the quartic constants, their amplitude has the cubic ones in second order, which cancel much of the quartic term where stiff bonds swing.", "Resonances, which the three-phonon rates already count, are subtracted from the four-phonon ones, and a rate that then falls below zero is set to zero. Setting those rates to zero raises the mean linewidth by at least 11%.", "The conductivity along c may not be converged, since the mesh of phonons has no more wavevectors along c than the coarser one that checks it.", "The conductivity would be 6% higher without four-phonon scattering, and unchanged in the relaxation-time approximation.", "Our own correction for the longest sound waves, which phono3py's mesh samples poorly, gives 11% of the conductivity.", "The grains' walls are taken to scatter every phonon. The conductivity in grains includes 0.45 W/(m K) of tunnelling, which was calculated again with the walls' scattering added to the modes' widths. The values by axis within one grain include tunnelling.", "Tunnelling isn't calculated again for the mean values without four-phonon scattering and with one isotope of each element, but is held at 0.45 W/(m K).", "By the fitted force constants, the lowest optical mode at Γ is 42 cm⁻¹, with 60% of its kinetic energy on Se (59% on Se2) and 40% on O (15% on O2 and 11% on O4); and the lowest mode of the waves that double the cell, at q = (1/2, 0, 1/2), is 45 cm⁻¹, moving the atoms mostly along c, with 57% of its kinetic energy on Se (44% on Se2 and 13% on Se1) and 33% on O. A mode can be low because its atoms are heavy, so these shares needn't show which atom is held most loosely.", "A separate calculation of its harmonic spectrum, by frozen waves, found no imaginary mode at its own wavevectors."]}, "run_times": {"this_property": ["Drawing of randomly displaced supercells: 4 s on 4 vCPUs (AMD EPYC).", "r²SCAN+U single point, 52 runs (spin-polarised): from 28 s (126 atoms, 4 k-points) to 5.7 min (210 atoms, 2×2×2 k-mesh) on 16 vCPUs, summing to 94 min.", "PBEsol+U single point, 3 runs (42 atoms, spin-polarised): from 8 s (3×3×3 k-mesh) to 31 s (81 k-points) on 16 vCPUs (Intel Xeon), summing to 54 s.", "PBEsol+U search for the lowest filling of the orbitals (42 atoms, 9 k-points, spin-polarised, light settings): 32 s on 4 vCPUs (Intel Xeon).", "PBEsol+U relaxation (42 atoms, 3×3×3 k-mesh, spin-polarised, 9 steps): 40 s on 16 vCPUs (Intel Xeon).", "PBEsol+U single point with band energies, 2 runs (42 atoms, 81 k-points, spin-polarised): 45 s (bands at 40 k-points) and 49 s (bands at 37 k-points) on 16 vCPUs (Intel Xeon).", "PBEsol+U DFPT permittivity and Born charges with their ground state (42 atoms, 32 k-points, further k-points of its own for the field's response, spin-polarised): 99 s on 16 vCPUs (Intel Xeon).", "phono3py and our own script, phonon Boltzmann transport with three-phonon scattering and randomly sampled four-phonon processes, after a fit of force constants to given forces (42 atoms, 225 three-phonon q-points): 32 min on 16 vCPUs (AMD EPYC).", "Together these used 35 vCPU-hours."]}}